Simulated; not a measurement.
{"formula": "Sr3P2F", "space_group": "C2/c", "property": "core-level shift in X-ray photoemission", "of": {"line": "F 1s", "reference": "LiF, in space group 225"}, "method": {"name": "r²SCAN without spin–orbit coupling, with a core electron taken out of one atom in a supercell of 72 atoms, and the valence electrons relaxed (ΔSCF). Our own script subtracts the reference crystal's result", "program": "VASP 6.6.1, with our DFT code and pydefect 0.10.1 for a charged supercell's images", "known_error": "We have set no line of F against a measurement. Counted from the valence band's top, O's line in four ionic oxides came out 1.1 to 1.4 eV too high in our tests, and any such error in the reference's line makes this shift too low, unless this crystal shares it."}, "notes": ["The hole leaves the supercell charged. The screening part includes a correction of +0.29 eV for its periodic images, with the electrons' permittivity of 5.5 to 6.2 that our DFT code gives in r²SCAN.", "Counted from the valence band's top, as the known error's measurements of such crystals are too, a shift tells as much of that top as of the atom's charge. Counted from the Fermi level, as most spectra are, the line would lie higher by up to that top's real distance from the conduction band. The top is r²SCAN's, whose error differs between kinds of state, so a small shift between two crystals with unlike tops may be the functional's.", "The reference is counted from its valence band's top, so the shift is higher than it would be from its Fermi level, by up to its gap. The reference's hole is corrected for its periodic images, and that is subtracted with it.", "A positive shift is a higher binding energy than the reference's. The initial-state part is from the level's depth in the ground state, and the screening part is positive where the hole is screened less well than in the reference. Satellites, vibrations and surfaces are left out.", "The level's depth is from the crystal's own cell, and the screening part from two runs of the supercell with the same settings, with the hole and without. There the hole's atom is a species of its own, and the others may have softer PAW files.", "The reference was calculated at its measured structure.", "The remaining notes are on the crystal's structure and ground state.", "The gap in r²SCAN+rVV10 is typically 20 to 30% too narrow, by our tests."], "structure": {"cell": {"a": 6.181, "b": 14.346, "c": 14.397, "beta": 100.33}, "sites": [["Sr", "4e", 0, 0.0017, 0.25], ["Sr", "4e", 0, 0.6168, 0.25], ["Sr", "8f", 0.1758, 0.3135, 0.3734], ["Sr", "8f", 0.2411, 0.0862, 0.013], ["P", "8f", 0.1418, 0.192, 0.8146], ["P", "8f", 0.2372, 0.1069, 0.4251], ["F", "8f", 0.2071, 0.4943, 0.3402]], "relaxed_in": "r²SCAN+rVV10", "starting_structure": "a calculated one from the Alexandria database"}, "values": {"binding_energy_shift_eV": 3.45, "initial_state_part_eV": 5.13, "screening_part_eV": -1.68, "counted_from": "the valence band's top", "reference_counted_from": "the valence band's top"}, "ground_state": {"method": "r²SCAN+rVV10", "program": "our DFT code", "energy_above_hull_meV_per_atom": 86, "magnetic_order": "none"}, "notes_on_the_results": {"notes": ["Only the shift is given, since we have no measured line of the reference to set a scale."]}, "run_times": {"this_property": ["Our DFT code, r²SCAN DFPT permittivity and Born charges with their ground state (24 atoms, 30 k-points, further k-points of its own for the field's response): 84 s on 16 vCPUs (Intel Xeon).", "pydefect, image-charge correction, 2 runs: 2 s each on 4 vCPUs (AMD EPYC).", "Our DFT code, r²SCAN DFPT permittivity and Born charges with their ground state (2 atoms, 8×8×8 k-mesh, further k-points of its own for the field's response): 19 s on 4 vCPUs (Intel Xeon).", "Its runs, timed or not, include those on its reference."]}}